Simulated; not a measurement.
{"formula": "KIO2F2", "space_group": "Pca2_1", "property": "spin–orbit splittings at the band edges", "method": {"name": "r²SCAN with spin–orbit coupling", "program": "dft", "known_error": "In our tests on 11 semiconductors with no atom heavier than tellurium, r²SCAN's split-off energies were typically 5% under the measured ones (in Carrier and Wei, arXiv:cond-mat/0403409), while its gaps are usually too narrow, and its spin splittings have had only one test against measurement (Sakano et al., arXiv:1205.3005)."}, "notes": ["The bands, and so the gap, were made self-consistent with spin–orbit coupling, with no atom moved.", "Coordinates of k are in the reciprocal axes of the conventional cell.", "The remaining notes are on the crystal's structure and ground state.", "The gap of a halide in r²SCAN is typically 25 to 35% too narrow, by our tests.", "With spin–orbit coupling a gap in r²SCAN is usually too narrow, so it needn't be nearer the real one than the gap without."], "structure": {"cell": {"a": 8.296, "b": 6.076, "c": 8.319}, "sites": [["K", "4a", 0.2108, 0.0374, 0], ["I", "4a", -0.003, 0.4319, 0.2838], ["O", "4a", 0.0433, 0.6527, 0.9853], ["O", "4a", 0.2002, 0.3386, 0.2606], ["F", "4a", 0.0692, 0.7278, 0.3635], ["F", "4a", 0.0794, 0.8706, 0.7069]], "relaxed_in": "r²SCAN", "starting_structure": "a calculated one from the Materials Project"}, "values": {"r²SCAN_gap_without_the_coupling_eV": 4.75, "r²SCAN_gap_with_the_coupling_eV": 4.51, "valence_top_at": "near k = (0.33, 0, 0)", "conduction_bottom_at": "near k = (0.04, 0.5, 0)", "valence_spin_splitting_meV": 28, "conduction_spin_splitting_meV": 9, "conduction_spin_splitting_coefficient_α_eV_Å": 0.15}, "ground_state": {"method": "r²SCAN", "program": "dft", "energy_above_hull_meV_per_atom": 0, "magnetic_order": "none"}, "notes_on_the_results": {"notes": ["Without the coupling, neither edge is a threefold level that lies clear of the other bands, so no split-off energy is given.", "Spins at the valence edge: the band's two branches lie 28 meV apart. The edge lies 0.126 Å⁻¹ from the zone-boundary point k = (0.5, 0, 0), where time reversal makes them meet, and 24 meV higher than the band there. The mean of the two branches is higher at the edge too, and without the coupling the edge already lies 0.17 Å⁻¹ from that point. So it has been moved by something besides the splitting, and no linear coefficient describes it. Close to that point the band's branches part by 2αk, with α of 0.30 eV Å along [1 0 0] and next to nothing across it, which doesn't count as the edge's.", "Spins at the conduction edge: the band's two branches lie 9.4 meV apart. The edge lies 0.032 Å⁻¹ from the zone-boundary point k = (0, 0.5, 0), where time reversal makes them meet, and 1.6 meV lower than the band there. Near that point they part by 2αk, with a linear coefficient α of 0.15 eV Å along [1 0 0] and next to nothing across it. The spins keep mostly to one axis, along [0 1 0]. Their component along it makes up 98% of their squared length, with each direction of k weighted by its splitting squared. Rashba's pattern makes up 36% of the spins' squared length, with the same weights."]}, "run_times": {"this_property": ["r²SCAN+SOC single point with band energies (24 atoms, 24 k-points, with a search for the band edges over many further k-points): 2.6 min on 16 vCPUs (AMD EPYC)."]}}